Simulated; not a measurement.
{"formula": "Na4SnO4", "space_group": "P-1", "property": "band gap under pressure", "method": {"name": "r²SCAN, from cells of slightly less and more volume with the shape and atoms relaxed, at 0 K", "program": "dft", "known_error": "In our tests of r²SCAN on nine mostly stiff crystals without moments, the gap's dE/d ln V was on average 1.0 eV from the measured one and its dE/dP 7 meV per GPa, though a soft crystal's error per GPa can be many times that."}, "notes": ["The slopes leave out spin–orbit coupling, which can change them.", "The remaining notes are on the crystal's structure and ground state.", "The gap in r²SCAN is typically 20 to 30% too narrow, by our tests."], "caution": "Some of these results are doubtful; see the notes after them.", "values": {"gap_slope_with_pressure_meV_per_GPa": null, "gap_slope_with_log_volume_eV": null, "least_direct_gap_slope_with_log_volume_eV": -1.28, "hydrostatic_bulk_modulus_GPa": 53.6}, "structure": {"cell": {"a": 5.859, "b": 5.871, "c": 8.818, "alpha": 82.22, "beta": 71.16, "gamma": 68.53}, "sites": [["Na", "2i", 0.0195, 0.2644, 0.4359], ["Na", "2i", 0.112, 0.7205, 0.1956], ["Na", "2i", 0.255, 0.2433, 0.0076], ["Na", "2i", 0.4379, 0.2485, 0.596], ["Sn", "2i", 0.3405, 0.7212, 0.7648], ["O", "2i", 0.1244, 0.517, 0.8045], ["O", "2i", 0.2012, 0.986, 0.6201], ["O", "2i", 0.3221, 0.4797, 0.372], ["O", "2i", 0.3506, 0.8401, 0.9573]], "relaxed_in": "r²SCAN", "starting_structure": "a measured one from the Crystallography Open Database"}, "ground_state": {"method": "r²SCAN", "program": "dft", "energy_above_hull_meV_per_atom": 26, "band_gap_eV": 2.75, "band_gap_with_spin_orbit_eV": 2.75, "magnetic_order": "none"}, "notes_on_the_results": {"notes": ["With 2% less and more volume (steps of 0.02 in ln V), and the shape and atoms relaxed, the pressure changes by +1.12 and −1.02 GPa, which is a bulk modulus of 53.6 GPa. Each 1% of volume changes a by 0.33%, b by 0.32% and c by 0.36%, and the angles too.", "The r²SCAN gap changes by +26 meV when squeezed and by −36 meV when stretched. Those make no single slope, as the top of the valence bands moves to another k-point when squeezed. The squeezed side alone gives a dE/d ln V of −1.31 eV and the stretched side −1.79, and neither counts as a result.", "The least direct gap changes by +25 meV when squeezed and by −26 meV when stretched, so its dE/d ln V is −1.28 eV and its dE/dP is 23.8 meV per GPa."]}, "run_times": {"this_property": ["r²SCAN relaxation in a fixed cell, 9 runs (18 atoms, 168 k-points): from 23 s to 51 s (both of those: 4 steps) on 16 vCPUs (AMD EPYC), summing to 4.6 min.", "r²SCAN single point with band energies, 3 runs (18 atoms): from 11 s (32 k-points, bands at 95 k-points) to 22 s (32 k-points, bands at 94 k-points) on 16 vCPUs (AMD EPYC), summing to 46 s.", "Together these used 85 vCPU-minutes."]}}